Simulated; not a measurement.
{"formula": "ZnMnO(AsO4)", "space_group": "Pnma", "property": "electric field gradients and quadrupole couplings", "method": {"name": "r²SCAN+U (U = 1.7 eV on Mn)", "program": "dft", "known_error": "In our tests on 74 crystals, none a known magnet or with a U, 83 quadrupole couplings lay typically 10% from the measured ones, but small ones can be far off, and in four salts with nearly degenerate d orbitals Fe's Mössbauer splittings were mostly 1.6 to 3 times too large."}, "notes": ["The gradients are for atoms at rest. Vzz is the tensor's principal value of largest size. A coupling is the size of eQVzz/h, for the isotope's tabulated quadrupole moment Q (Stone, IAEA, INDC(NDS)-0833, 2021). A site's number counts its element's sites in the structure's order.", "The gradients are those of the magnetic state, whose order, uneven filling of the orbitals or slight distortion can give a site a gradient or an asymmetry that the structure's symmetry forbids. Where it makes a site's atoms differ, the largest is given. An NQR line leaves out the hyperfine field of that order, which would split it.", "The remaining notes are on the crystal's structure and ground state.", "In our tests on oxides, the gap in r²SCAN with a U missed measured ones by 0.5 eV on average, and was about as often too wide as too narrow.", "r²SCAN+U can choose the wrong magnetic order, or give one to a crystal that really has none."], "caution": "Some of these results are doubtful; see the notes after them.", "structure": {"cell": {"a": 8.028, "b": 6.121, "c": 8.261}, "sites": [["Zn", "4c", 0.0161, 0.25, 0.3066], ["Mn", "4a", 0, 0, 0], ["As", "4c", 0.3552, 0.25, 0.8327], ["O", "4c", 0.0103, 0.25, 0.5323], ["O", "4c", 0.1651, 0.25, 0.9178], ["O", "4c", 0.4012, 0.25, 0.4052], ["O", "8d", 0.128, 0.5227, 0.2153]], "relaxed_in": "r²SCAN+U (U = 1.7 eV on Mn)", "starting_structure": "a calculated one from the Materials Project"}, "values": {"sites": {"Zn": {"Vzz_1e21_V_per_m2": -9.33, "asymmetry": 0.8, "isotope": "67Zn", "quadrupole_coupling_size_MHz": 27.5, "highest_NQR_line_MHz": 7.53}, "Mn": {"Vzz_1e21_V_per_m2": -1.72, "asymmetry": 1.0, "isotope": "55Mn", "quadrupole_coupling_size_MHz": 13.7, "highest_NQR_line_MHz": 3.64}, "As": {"Vzz_1e21_V_per_m2": -2.77, "asymmetry": 0.7, "Vzz_axis": "towards a neighbouring O", "isotope": "75As", "quadrupole_coupling_size_MHz": 20.8, "highest_NQR_line_MHz": 11.2}, "O1": {"Vzz_1e21_V_per_m2": 13.7, "asymmetry": 0.4, "isotope": "17O", "quadrupole_coupling_size_MHz": 8.51, "highest_NQR_line_MHz": 2.48}, "O2": {"Vzz_1e21_V_per_m2": 13.1, "asymmetry": 0.41, "isotope": "17O", "quadrupole_coupling_size_MHz": 8.12, "highest_NQR_line_MHz": 2.36}, "O3": {"Vzz_1e21_V_per_m2": -5.24, "asymmetry": 0.4, "isotope": "17O", "quadrupole_coupling_size_MHz": 3.24, "highest_NQR_line_MHz": 0.944}, "O4": {"Vzz_1e21_V_per_m2": 12.2, "asymmetry": 0.45, "isotope": "17O", "quadrupole_coupling_size_MHz": 7.58, "highest_NQR_line_MHz": 2.19}}}, "ground_state": {"method": "r²SCAN+U", "program": "dft", "energy_above_hull_meV_per_atom": 26, "magnetic_order": "ferromagnetic"}, "notes_on_the_results": {"notes": ["By Löwdin's projections, As's p orbital along the axis of Vzz holds 0.65 electrons, and the two across it 0.66 each on average. These counts move charge from anions to cations, so they compare only between sites with like neighbours, and to about 0.03 electron. In our tests an imbalance of under 0.2 electron followed the gradient poorly.", "Where the asymmetry is near 1, Vzz's sign and axis say little.", "The remaining notes are on the crystal's structure and ground state.", "The crystal's relaxation began in space group P2_12_12_1 with 32 atoms in the primitive cell, and ended within 0.03 Å of the higher symmetry of space group Pnma.", "The gap depends on the magnetic order: on the k-points of the final runs in r²SCAN+U, an order with opposed spins at +1.5 meV per Mn has a gap about 0.4 eV wider than the given order's.", "The electrons with a U may settle in several states, and this is the lowest that a search found in this cell."]}, "run_times": {"this_property": ["r²SCAN+U single point with electric field gradients (32 atoms, 96 k-points, spin-polarised): 75 s on 16 vCPUs (AMD EPYC).", "r²SCAN+U single point (32 atoms, 96 k-points, spin-polarised): 86 s on 16 vCPUs (AMD EPYC).", "Together these used 43 vCPU-minutes."]}}